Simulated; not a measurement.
{"formula": "CuWO4", "space_group": "P-1", "property": "electric field gradients and quadrupole couplings", "method": {"name": "r²SCAN", "program": "dft", "known_error": "In our tests on 74 crystals, none a known magnet or with a U, 83 quadrupole couplings lay typically 10% from the measured ones, but small ones can be far off, and in four salts with nearly degenerate d orbitals Fe's Mössbauer splittings were mostly 1.6 to 3 times too large."}, "notes": ["The gradients are for atoms at rest. Vzz is the tensor's principal value of largest size. A coupling is the size of eQVzz/h, for the isotope's tabulated quadrupole moment Q (Stone, IAEA, INDC(NDS)-0833, 2021). A site's number counts its element's sites in the structure's order.", "Spin–orbit coupling is left out, which can move the gradients at and beside W. In our tests it moved some heavy elements' by next to nothing, and Bi's in Bi₂Se₃ by over half.", "We haven't compared a gradient at W with measurement, so the known error doesn't cover it.", "The gradients are those of the magnetic state, whose order, uneven filling of the orbitals or slight distortion can give a site a gradient or an asymmetry that the structure's symmetry forbids. Where it makes a site's atoms differ, the largest is given. An NQR line leaves out the hyperfine field of that order, which would split it.", "The remaining notes are on the crystal's structure and ground state.", "r²SCAN can choose the wrong magnetic order, or give one to a crystal that really has none."], "caution": "The crystal's structure or ground state is in some doubt; see the notes after the results.", "structure": {"cell": {"a": 4.721, "b": 4.873, "c": 5.872, "alpha": 87.89, "beta": 82.12, "gamma": 87.03}, "sites": [["Cu", "2i", 0.0066, 0.2471, 0.3448], ["W", "2i", 0.4779, 0.2551, 0.8278], ["O", "2i", 0.2348, 0.9038, 0.3806], ["O", "2i", 0.249, 0.4298, 0.6492], ["O", "2i", 0.2836, 0.9482, 0.9104], ["O", "2i", 0.2852, 0.4295, 0.1202]], "relaxed_in": "r²SCAN", "starting_structure": "a measured one from the Crystallography Open Database"}, "values": {"sites": {"Cu": {"Vzz_1e21_V_per_m2": -16.1, "asymmetry": 0.07, "Vzz_axis": "at 90° to its shortest bond (to O)", "isotope": "63Cu", "quadrupole_coupling_size_MHz": 85.6, "highest_NQR_line_MHz": 42.8}, "W": {"Vzz_1e21_V_per_m2": 21.1, "asymmetry": 0.38}, "O1": {"Vzz_1e21_V_per_m2": -4.73, "asymmetry": 0.17, "isotope": "17O", "quadrupole_coupling_size_MHz": 2.93, "highest_NQR_line_MHz": 0.873}, "O2": {"Vzz_1e21_V_per_m2": 3.32, "asymmetry": 0.67, "isotope": "17O", "quadrupole_coupling_size_MHz": 2.06, "highest_NQR_line_MHz": 0.574}, "O3": {"Vzz_1e21_V_per_m2": -2.53, "asymmetry": 0.67, "isotope": "17O", "quadrupole_coupling_size_MHz": 1.56, "highest_NQR_line_MHz": 0.437}, "O4": {"Vzz_1e21_V_per_m2": -6.44, "asymmetry": 0.63, "isotope": "17O", "quadrupole_coupling_size_MHz": 3.99, "highest_NQR_line_MHz": 1.12}}}, "ground_state": {"method": "r²SCAN", "program": "dft", "energy_above_hull_meV_per_atom": 4, "magnetic_order": "antiferromagnetic"}, "notes_on_the_results": {"notes": ["By Löwdin's projections, Cu's d orbitals hold 9.24 electrons, and dxy + dx²−y² − (dxz + dyz)/2 − dz² is −0.64, with z along the axis of Vzz. These counts move charge from anions to cations, so they compare only between sites with like neighbours, and to about 0.03 electron. A positive imbalance makes Vzz more positive, but uneven p orbitals, which aren't counted, often outweigh it.", "The remaining notes are on the crystal's structure and ground state.", "Without a U, the gap in r²SCAN of a compound with moments on an open d shell can be several times too narrow."]}, "run_times": {"this_property": ["r²SCAN single point with electric field gradients (24 atoms, 160 k-points, spin-polarised): 43 s on 16 vCPUs (Intel Xeon).", "r²SCAN single point (24 atoms, 160 k-points, spin-polarised): 50 s on 16 vCPUs (Intel Xeon).", "Together these used 25 vCPU-minutes."]}}